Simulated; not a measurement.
{"formula": "Lu2Cr2C3", "space_group": "C2/m", "property": "orbital make-up of the electronic states", "method": {"name": "r²SCAN, with Löwdin's projections of the states", "program": "our DFT code", "known_error": "In our tests on 61 crystals, our DFT code and VASP agreed within 0.05 eV on a centre and 1 point on a share nine times in ten, but another choice of orbitals often changes a share by 10 to 60% of itself, and typically moves a centre by 0.1 eV, or by 0.3 for an early metal's d and 0.7 for a metal's p."}, "notes": ["Our DFT code projects the states on free atoms' orbitals, made orthogonal by Löwdin's method, and our own script averages over energy, so counts and shares are approximate.", "A shell's centre is the mean energy of the middle 80% of its filled states, over all its element's atoms, and its marks are the means around their 10% and 90% points. Its count includes its share of the bonds, so a formally empty shell has one too.", "Energies are from the Fermi level, and states are counted down to −12 eV, or −17 for Lu 5d, Cr 3d and C 2p. A shell may have gaps between its marks, so its centre is a mean and needn't be a level. Weight in a distant band can pull a mark far out, and the centre too.", "Densities of states are of both spins, and are converged to about 5%, except beside narrow peaks and in dips. Those at the Fermi level are averaged over about 0.1 eV, so beside a steep edge they take in its tail.", "The rest of the states lies in shells that aren't named, such as most elements' outer s, or in no orbital, as between the atoms. Most metals' empty p shells aren't projected on, so their neighbours' counts and shares take in part of that weight.", "The d shell of Lu is wide enough to take in part of the neighbours' states, so its weight in the filled states and at the Fermi level can be too high.", "r²SCAN puts Lu's filled 4f levels too high, so their centre is too shallow.", "These states are calculated without spin–orbit coupling, which would split Lu 4f.", "The remaining notes are on the crystal's structure and ground state.", "r²SCAN can give a metal moments that are too large, or that the real one lacks, and can choose the wrong order."], "values": {"filled_shells": {"Lu 5d": {"electrons_per_atom": 2.1, "centre_eV": null, "lower_mark_eV": null, "upper_mark_eV": -0.6}, "Lu 4f": {"electrons_per_atom": 14.0, "centre_eV": -4.43, "lower_mark_eV": -4.6, "upper_mark_eV": -4.3}, "Cr 3d": {"electrons_per_atom": 5.0, "centre_eV": -2.82, "lower_mark_eV": -6.7, "upper_mark_eV": -0.5}, "C 2p": {"electrons_per_atom": 3.2, "centre_eV": -3.77, "lower_mark_eV": -5.4, "upper_mark_eV": -1.9}}, "states_at_the_fermi_level_per_eV_per_atom": 0.35, "mean_states_per_eV_per_atom_in_ranges_from_the_fermi_level": {"−1.5 to 0 eV": 0.56, "−0.3 to 0 eV": 0.42, "0 to 0.3 eV": 0.54, "0 to 1.5 eV": 0.53}, "shares_at_the_fermi_level_percent": {"Cr 3d": 66, "Lu 5d": 19, "C 2p": 10, "the rest": 4}, "states_at_the_fermi_level_per_eV_per_atom_of_its_element": {"Lu 5d": 0.24, "Lu 4f": 0.004, "Cr 3d": 0.82, "C 2p": 0.082}}, "structure": {"cell": {"a": 10.391, "b": 3.307, "c": 5.404, "beta": 106.65}, "sites": [["Lu", "4i", 0.3912, 0, 0.6838], ["Cr", "4i", 0.1543, 0, 0.8827], ["C", "2a", 0, 0, 0], ["C", "4i", 0.2815, 0, 0.2364]], "relaxed_in": "r²SCAN", "starting_structure": "a calculated one from the Materials Project"}, "ground_state": {"method": "r²SCAN", "program": "our DFT code", "energy_above_hull_meV_per_atom": 0, "magnetic_order": "antiferromagnetic"}, "notes_on_the_results": {"notes": ["Part of Lu 5d lies far down, among the s bands, which pull its lower mark down to −11.0 eV, and can pull its centre too, which comes out at −3.71 eV, so neither is given as a value.", "Within 1.5 eV of the Fermi level the density of states, per eV and atom and averaged over about 0.1 eV, is highest (0.88) at −1.35 eV. It stays above half of that from −1.53 to −0.63 eV, which reaches beyond those 1.5 eV. Within 1.5 eV of the Fermi level it is lowest (0.34) at −0.05 eV."]}, "run_times": {"this_property": ["Our DFT code, r²SCAN single point with density of states (14 atoms, 308 k-points, 1,820-point k-mesh for the density of states, spin-polarised): 2.6 min on 16 vCPUs (AMD EPYC)."]}}